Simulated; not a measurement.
{"formula": "Ca3Au2Ge4", "space_group": "C2/m", "property": "Mössbauer parameters", "of": {"nucleus": "197Au"}, "method": {"name": "r²SCAN", "program": "dft", "known_error": "Those of linear gold(I) were 11 to 38% too small, and those of square-planar gold(III) up to 1.9 mm/s off, most of all where the measured one is near zero."}, "notes": ["Spin–orbit coupling is left out, which can move the gradients at and beside Au. In our tests it moved some heavy elements' by next to nothing, and Bi's in Bi₂Se₃ by over half.", "The line was fitted to shifts from −1.47 to +2.45 mm/s, so one outside that range may be further off."], "structure": {"cell": {"a": 11.35, "b": 4.304, "c": 8.574, "beta": 101.13}, "sites": [["Ca", "2a", 0, 0, 0], ["Ca", "4i", 0.3333, 0, 0.3335], ["Au", "4i", 0.3912, 0, 0.7198], ["Ge", "4i", 0.0535, 0, 0.3908], ["Ge", "4i", 0.2805, 0, 0.9435]], "relaxed_in": "r²SCAN", "starting_structure": "a calculated one from the Alexandria database"}, "values": {"sites": {"Au": {"isomer_shift_mm_per_s": null, "quadrupole_splitting_mm_per_s": 3.39, "Vzz_1e21_V_per_m2": 32.0, "asymmetry": 0.06, "Vzz_axis": "at 90° to its shortest bond (to Ge)"}}}, "ground_state": {"method": "r²SCAN", "program": "dft", "energy_above_hull_meV_per_atom": 30, "magnetic_order": "none"}, "notes_on_the_results": {"notes": ["The parameters are for atoms at rest. Velocities are for the γ ray of 77.3 keV. The splitting has the sign of eQVzz, for the ground level's tabulated quadrupole moment Q of +547 mb (Stone, IAEA, INDC(NDS)-0833, 2021).", "At Au the isomer shift comes out as +4.15 mm/s.", "By Löwdin's projections in the DFT code, Au's d orbitals hold 9.59 electrons, and dxy + dx²−y² − (dxz + dyz)/2 − dz² is −0.08, with z along the axis of Vzz. These counts move charge from anions to cations, so they compare only between sites with like neighbours, and to about 0.03 electron. A positive imbalance makes Vzz more positive, but uneven p orbitals, which aren't counted, often outweigh it.", "The isomer shift is against a source in Pt, from the density at the nucleus by a straight line that is fitted to the measured shifts of 12 sites. It misses those by nearly a fifth of their range, so the shift isn't given as a value."]}, "run_times": {"this_property": ["r²SCAN single point with electric field gradients (9 atoms, 1,920 k-points): 32 s on 16 vCPUs (Intel Xeon).", "r²SCAN single point with electric field gradients on a coarser k-mesh as a check (9 atoms, 960 k-points): 90 s on 4 vCPUs (Intel Xeon).", "r²SCAN single point (9 atoms, 480 k-points): 16 s on 16 vCPUs (AMD EPYC).", "Together these used 19 vCPU-minutes."]}}